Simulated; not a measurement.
{"formula": "RbUO3Cl", "space_group": "P2_1/m", "property": "electric field gradients and quadrupole couplings", "method": {"name": "r²SCAN", "program": "dft", "known_error": "In our tests on 74 crystals, 83 quadrupole couplings of various elements lay typically 10% from the measured ones, and within 25% four times in five, though small ones can be far off."}, "notes": ["The gradients are for atoms at rest. Vzz is the tensor's principal value of largest size. A coupling is the size of eQVzz/h, for the isotope's tabulated quadrupole moment Q (Stone, IAEA, INDC(NDS)-0833, 2021). A site's number counts its element's sites in the structure's order. The gradients are calculated with harder PAW data than usual, which can change the gradients at elements other than U by about a tenth.", "Spin–orbit coupling is left out, which can move the gradients at and beside U. In our tests it moved some heavy elements' by next to nothing, and Bi's in Bi₂Se₃ by over half.", "The remaining notes are on the crystal's structure and ground state.", "Where empty 5f levels set the gap, that in r²SCAN can be far narrower than a hybrid functional's, and we haven't tested it against measurement.", "With spin–orbit coupling a gap in r²SCAN is usually too narrow, so it needn't be nearer the real one than the gap without."], "caution": "Some of these results are doubtful; see the notes after them.", "structure": {"cell": {"a": 7.4, "b": 4.121, "c": 8.642, "beta": 104.7}, "sites": [["Rb", "2e", 0.1429, 0.25, 0.249], ["U", "2e", 0.3813, 0.25, 0.8252], ["O", "2e", 0.1594, 0.25, 0.8821], ["O", "2e", 0.5517, 0.25, 0.0845], ["O", "2e", 0.5918, 0.25, 0.7542], ["Cl", "2e", 0.78, 0.25, 0.4196]], "relaxed_in": "r²SCAN", "starting_structure": "a measured one from the Crystallography Open Database"}, "values": {"sites": {"Rb": {"Vzz_1e21_V_per_m2": 2.42, "asymmetry": 0.82, "isotope": "87Rb", "quadrupole_coupling_size_MHz": 7.81, "highest_NQR_line_MHz": 4.32}, "U": {"Vzz_1e21_V_per_m2": 61.5, "asymmetry": 0.89, "Vzz_axis": "towards a neighbouring O"}, "O1": {"Vzz_1e21_V_per_m2": 1.34, "asymmetry": 0.41, "isotope": "17O", "quadrupole_coupling_size_MHz": 0.827, "highest_NQR_line_MHz": 0.241}, "O2": {"Vzz_1e21_V_per_m2": -3.33, "asymmetry": 0.09, "isotope": "17O", "quadrupole_coupling_size_MHz": 2.06, "highest_NQR_line_MHz": 0.617}, "O3": {"Vzz_1e21_V_per_m2": 1.38, "asymmetry": 0.38, "isotope": "17O", "quadrupole_coupling_size_MHz": 0.852, "highest_NQR_line_MHz": 0.249}, "Cl": {"Vzz_1e21_V_per_m2": -5.65, "asymmetry": 0.36, "isotope": "35Cl", "quadrupole_coupling_size_MHz": 11.2, "highest_NQR_line_MHz": 5.7}}}, "ground_state": {"method": "r²SCAN", "program": "dft", "energy_above_hull_meV_per_atom": 0, "magnetic_order": "none"}, "notes_on_the_results": {"notes": ["Where the asymmetry is near 1, Vzz's sign and axis say little."]}, "run_times": {"this_property": ["r²SCAN single point with electric field gradients (12 atoms, 150 k-points, 800 eV cutoff): 2.0 min on 4 vCPUs (AMD EPYC)."]}}